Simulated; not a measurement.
{"formula": "LuPd3", "space_group": "Pm-3m", "property": "relaxed structure and ground state", "method": {"name": "r²SCAN+rVV10", "program": "dft", "in_general": "The crystal is relaxed with density functional theory in a plane-wave PAW code, using r²SCAN+rVV10, with spin. That is r²SCAN, a meta-GGA functional, with the nonlocal rVV10 term for dispersion forces. DFT starts from a learned potential's guess (PET-MAD or PET-OMat) where that lies near the starting structure, and from the starting structure too where the guess goes far. A few collinear magnetic orders are tried wherever a moment survives, and the relaxation keeps the starting symmetry unless such an order lowers it. All this is at 0 K, for perfectly ordered crystals, without zero-point energy, spin–orbit coupling or a Hubbard U."}, "structure": {"cell": {"a": 4.029}, "sites": [["Lu", "1a", 0, 0, 0], ["Pd", "3c", 0, 0.5, 0.5]], "relaxed_in": "r²SCAN+rVV10", "starting_structure": "a measured one from the Crystallography Open Database", "before_relaxation": {"space_group": "Pm-3m", "cell": {"a": 4.029}, "sites": [["Lu", "1a", 0, 0, 0], ["Pd", "3c", 0, 0.5, 0.5]]}}, "values": {"volume_Å3_per_atom": 16.35, "density_g_per_cm3": 12.55, "formation_energy_eV_per_atom": -0.925, "cohesive_energy_eV_per_atom": 5.41, "band_gap_eV": 0.0, "magnetic_order": "none"}, "measured": ["Measured at an unlisted temperature: a = 4.029 Å (Erdmann and Keller, Journal of Solid State Chemistry 7, 40, 1973; COD 1523562). The relaxed volume is the same."], "notes_on_the_results": {"notes": ["Relaxed LuPd₃: space group Pm-3m, 4 atoms in the primitive cell, 16.35 Å³ per atom, 12.55 g/cm³", "Neighbours: Lu has 12 Pd at 2.85 Å [cuboctahedron]. Pd has 4 Lu at 2.85 Å and 8 Pd at 2.85 Å [cuboctahedron].", "Formation energy: −0.925 eV per atom, from hcp Lu (space group P6_3/mmc, ferromagnetic in r²SCAN+rVV10, unlike the real metal; the moments lower it by about 25 meV per atom) and fcc Pd (space group Fm-3m, ferromagnetic in r²SCAN+rVV10, unlike the real metal; the moments lower it by about 10 meV per atom).", "Magnetism: no moments. No lower state came from starting with parallel spins.", "Band gap (r²SCAN+rVV10): none, so it is a metal. The density of states at the Fermi level, averaged over about 0.1 eV, is 0.52 per eV per atom."]}, "run_times": {"this_calculation": ["r²SCAN+rVV10 single point, 4 runs (4 atoms): from 4 s (128 k-points, spin-polarised) to 5 s (500 k-points, light settings) on 4 vCPUs (AMD EPYC), summing to 17 s.", "r²SCAN+rVV10 relaxation (4 atoms, 9×9×9 k-mesh, 5 steps): 5 s on 4 vCPUs (AMD EPYC).", "r²SCAN+rVV10 relaxation (4 atoms, 3,456 k-points, 4 steps): 5 s on 16 vCPUs (AMD EPYC).", "r²SCAN+rVV10 single point with band energies (4 atoms, 686 k-points, bands at 140 k-points): 6 s on 4 vCPUs (AMD EPYC).", "Together these used 3.2 vCPU-minutes."]}}